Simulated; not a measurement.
{"formula": "YAg3F7", "space_group": "Cm", "property": "magnetic ground state among collinear orders", "method": {"name": "r²SCAN", "program": "dft", "known_error": "On oxides and halides that come out as metals without a U in our tests, it told rightly whether a magnet has a net moment or is an antiferromagnet in 25 of 44, and gave moments to 32 of 38 that have no magnetic order. Its competing phases and elements may have used any of our builds. Put on one zero, their energies agreed within 0.13 meV per atom in nine of ten, but about one magnetic run in fifty ended in another state."}, "notes": ["The moments are spins alone, and a site's is that within a sphere whose radius is about 0.4 of its atom's shortest bond.", "A label such as Ag1 counts that element's sites, in the structure's order.", "Without a U, r²SCAN can turn an insulating oxide or halide with moments into a metal.", "r²SCAN can give a metal moments that are too large, or that the real one lacks, and can choose the wrong order."], "caution": "Some of these results are doubtful; see the notes after them.", "values": {"magnetic_order": "ferromagnetic", "kind_of_order_is_decided_in_this_method": false, "net_moment_μB_per_formula_unit": 1.0, "magnetisation_T": 0.07, "site_moments_μB": {"Ag1": 0.18, "Ag2": 0.25, "F1": 0.06, "F2": 0.07, "F4": 0.04, "F5": 0.04}, "spin_polarisation_at_fermi_level_percent": -100, "whole_band_gap_of_the_insulating_spin_eV": 2.83, "list_of_orders": [{"order": "parallel spins", "energy_meV_per_magnetic_atom": 0}, {"order": "spins opposed in none of the Ag2–Ag2 pairs at 3.55 Å, none of the Ag1–Ag2 pairs at 3.75 Å and all at 3.88 Å", "energy_meV_per_magnetic_atom": 1.4}, {"order": "spins opposed in none of the Ag2–Ag2 pairs at 3.55 Å, all of the Ag1–Ag2 pairs at 3.75 Å and none at 3.88 Å", "energy_meV_per_magnetic_atom": 4.8}, {"order": "spins opposed in all of the Ag2–Ag2 pairs at 3.55 Å, half of the Ag1–Ag2 pairs at 3.75 Å and half at 3.88 Å", "energy_meV_per_magnetic_atom": 24}]}, "structure": {"cell": {"a": 8.05, "b": 7.636, "c": 6.444, "beta": 122.92}, "sites": [["Ag", "2a", 0, 0, 0], ["Ag", "4b", 0.0059, 0.2676, 0.4922], ["Y", "2a", 0.4503, 0, 0.9572], ["F", "2a", 0.1223, 0, 0.6839], ["F", "2a", 0.3344, 0, 0.213], ["F", "2a", 0.6806, 0, 0.8762], ["F", "4b", 0.1118, 0.2884, 0.2317], ["F", "4b", 0.3825, 0.2403, 0.7298]], "relaxed_in": "r²SCAN", "starting_structure": "a calculated one from the Alexandria database"}, "ground_state": {"method": "r²SCAN", "program": "dft", "energy_above_hull_meV_per_atom": 70}, "notes_on_the_results": {"notes": ["By their coarse meshes of k-points, the list's energies can be several meV off.", "The polarisation is averaged over about 0.1 eV, and is negative since it favours the minority spin.", "In a separate calculation of its elastic constants at 0 K, a strain lowered the structure's energy, so it came out mechanically unstable. These values are for it undistorted.", "Started from a learned potential's guess instead, DFT relaxes the crystal into another form, with space group Cm and 15.08 Å³ per atom, which is 5 meV per atom lower, and which the energy above the hull doesn't count. That form is ferromagnetic, with moments of up to 0.29 μB within atomic spheres.", "The magnetic order is undecided, since the lowest states are too close to rank with confidence. One of them has opposed spins and no net moment, and the values are for another.", "This is the lowest state found from ten collinear starts. The list's distances and energies, per Ag, are from rougher runs with fewer k-points, on the structure relaxed from parallel spins. With the full k-points, and relaxed only where that promised a gain, the best other state lies 1.4 meV per Ag higher. The list leaves out further states, from +5.6 up.", "The ground state's Fermi level lies about 0.2 eV below a gap of about 2.3 eV, with 1 hole between them for every 11 atoms. It is a half-metal, with its gap in the majority spin."]}}